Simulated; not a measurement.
{"formula": "RaAgTeF", "space_group": "P4/nmm", "property": "relaxed structure and formation energy", "method": {"name": "r²SCAN+rVV10", "program": "dft", "known_error": "On compounds with a large volume per atom in our tests, it missed measured formation enthalpies by 0.06 eV per atom and volumes by 1.7% on average."}, "notes": ["A learned potential took the relaxation's first steps, and DFT finished it. No distortion of lower symmetry was looked for, except any that an order of spins or orbitals brings, so the crystal may be unstable against one.", "The values with spin–orbit coupling rest on a further run, with no atom moved. All the others leave it out.", "The hull is built from a list of measured and predicted phases of these elements, in the same method. Most of those were relaxed by a learned potential and then loosely by DFT, which in a few left the potential's cell as it was.", "In our tests the cohesive energies of 22 transition metals missed by 0.4 eV per atom on average, and a compound carries its elements' errors in proportion.", "The formation energy is relative to fcc Ag, bcc Ra, trigonal Te and F₂ molecules.", "Our list of phases has no other structure of this formula, so none was compared.", "Nearly all the compounds of Ra from which the hull is built are copies of like elements' compounds, so a missing competing phase is likelier than usual.", "Radium has no stable isotope, so this crystal is radioactive.", "r²SCAN+rVV10 puts Cu's and Ag's filled d levels too high, so such a compound's gap is typically 0.6 to 1.1 eV too narrow, and can close.", "With spin–orbit coupling a gap in r²SCAN+rVV10 is usually too narrow, so it needn't be nearer the real one than the gap without."], "structure": {"origin_choice": 2, "cell": {"a": 4.636, "c": 9.615}, "sites": [["Ag", "2a", 0.75, 0.25, 0], ["Ra", "2c", 0.25, 0.25, 0.3491], ["Te", "2c", 0.25, 0.25, 0.8204], ["F", "2b", 0.75, 0.25, 0.5]], "relaxed_in": "r²SCAN+rVV10", "before_relaxation": {"source": "a guess, made by putting other elements into another crystal's structure, with its cell estimated from like compounds, by learned potentials and a fit to DFT's volumes", "space_group": "P4/nmm", "origin_choice": 2, "cell": {"a": 4.665, "c": 9.979}, "sites": [["Ag", "2a", 0.75, 0.25, 0], ["Ra", "2c", 0.25, 0.25, 0.3472], ["Te", "2c", 0.25, 0.25, 0.8236], ["F", "2b", 0.75, 0.25, 0.5]]}}, "values": {"formation_energy_eV_per_atom": -2.151, "energy_above_hull_meV_per_atom": 0, "cohesive_energy_eV_per_atom": 4.21, "band_gap_eV": 1.81, "gap_is_direct": true, "least_direct_gap_eV": 1.81, "density_g_per_cm3": 7.72, "volume_Å3_per_atom": 25.83, "magnetic_order": "none", "formation_energy_with_spin_orbit_eV_per_atom": -2.145, "band_gap_with_spin_orbit_eV": 1.58, "least_direct_gap_with_spin_orbit_eV": 1.58, "dimensions_of_bonding": 3, "is_polar": false, "nearest_neighbours_Å": {"Ra–F": 2.73, "Ag–Te": 2.89}, "neighbours": {"Ag": "4 Te at 2.89 Å and 4 Ag at 3.28 Å [AgTe₄ tetrahedron]", "Ra": "4 F at 2.73 Å and 4 Te at 3.66 Å", "Te": "4 Ag at 2.89 Å and 4 Ra at 3.66 Å", "F": "4 Ra at 2.73 Å"}, "lowest_mixture_of_other_formulas": [{"formula": "RaAg2Te2", "space_group": "Pnma", "share_of_atoms": 0.625, "formation_energy_eV_per_atom": -0.886, "structure_is_by_analogy": true}, {"formula": "RaF2", "space_group": "Fm-3m", "share_of_atoms": 0.375, "formation_energy_eV_per_atom": -4.109}], "energy_above_that_mixture_meV_per_atom": -56}, "notes_on_the_results": {"notes": ["Through its 4 Te, Ag shares edges with 4 Ag and 4 Ra, and corners with 4 Ag (Ag–Te–Ag 107°) and 8 Ra. Through its 4 Te and 4 F, Ra shares faces with 4 Ra, edges with 4 Ag and 4 Ra, and corners with 8 Ag and 4 Ra.", "The relaxed crystal is itself among the listed phases, one built by analogy with a form of BaAgTeF.", "No moments survive from a start with parallel spins.", "The band gap is direct, at Γ."]}, "run_times": {"relaxation_and_ground_state": ["The learned potential PET-MAD, first guess at the structure, which DFT may not use (8 atoms): 20 s on 4 vCPUs (Intel Xeon).", "r²SCAN+rVV10 single point, 3 runs (8 atoms): from 11 s (32 k-points) to 30 s (75 k-points, spin-polarised) on 4 vCPUs, summing to 69 s.", "r²SCAN+rVV10 relaxation (8 atoms, 75 k-points, 8 steps): 1.9 min on 4 vCPUs (Intel Xeon).", "r²SCAN+rVV10 single point with band energies, 2 runs (8 atoms, 75 k-points): 14 s (bands at 3 k-points) and 40 s (bands at 58 k-points) on 4 vCPUs.", "r²SCAN+rVV10+SOC single point with band energies, 2 runs (8 atoms, 32 k-points): 25 s (bands at 11 k-points) and 54 s (with a search for the band edges over many further k-points) on 16 vCPUs (AMD EPYC).", "Together these used 38 vCPU-minutes."]}}